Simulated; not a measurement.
{"formula": "Ba3CoN2F", "space_group": "P4/mmm", "property": "altermagnetism and spin splitting", "method": {"name": "r²SCAN", "program": "dft", "known_error": "Its classing of a given order agreed with a second analysis for all 137 antiferromagnets in our tests, so it is as sure as the calculated order and structure."}, "notes": ["These values belong to the calculated collinear order, which may well not be the real one, and another order would have others.", "The remaining notes are on the crystal's structure and ground state.", "A non-collinear magnetic order, of which none was calculated, may be lower.", "r²SCAN can give a metal moments that are too large, or that the real one lacks, and can choose the wrong order."], "caution": "The crystal's structure or ground state is in some doubt; see the notes after the results.", "structure": {"cell": {"a": 4.079, "c": 9.003}, "sites": [["Ba", "1a", 0, 0, 0], ["Ba", "2h", 0.5, 0.5, 0.3082], ["Co", "1b", 0, 0, 0.5], ["N", "2g", 0, 0, 0.3003], ["F", "1c", 0.5, 0.5, 0]], "relaxed_in": "r²SCAN", "starting_structure": "a calculated one, made by putting other elements into a structure from the Materials Project or the Crystallography Open Database and relaxing it with the learned potential PET-OMat"}, "values": {"is_altermagnet": false, "largest_spin_moment_within_a_sphere_μB": 1.72}, "ground_state": {"method": "r²SCAN", "program": "dft", "energy_above_hull_meV_per_atom": 84, "magnetic_order": "antiferromagnetic"}, "notes_on_the_results": {"notes": ["In the calculated order, spins are parallel out to 8.16 Å, and opposed in all of the Co–Co pairs at 9.00 Å and in none at 9.12 Å. The real crystal's pattern can be another.", "It isn't an altermagnet, since a translation takes one spin's atoms to the other's, which makes the two spins' bands the same at every k-point. None of the orders that were searched is one.", "The remaining notes are on the crystal's structure and ground state.", "Without a U, r²SCAN may turn an insulating nitride with moments into a metal: in our tests HSE06 opened a gap of over 0.3 eV in 12 of 40 such metals."]}}